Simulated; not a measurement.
{"material": "amorphous SiO₂/largely crystalline HfO₂ with an oxide layer of 50% Ga and 50% Sn, at 3.6×10¹⁴ cations/cm²", "family": "thinner and thicker dipole layers between amorphous silica and largely crystalline hafnia", "design": {"dopant": "Sn", "codopant": "Ga", "share": 50, "cations": 4}, "added_cations_1e14_per_cm2": {"Ga": 1.81, "Sn": 1.81}, "method": "Learned potentials made this structure. NEP89 quenched the two films, and PET-MAD relaxed them, and then, with every mass set to 25 u, melted the middle of the stack at 5000 K, held it at 3200 K for 4.5 ps, cooled it to 1400 K in 9 ps and then to 100 K, and relaxed it. r²SCAN at 500 eV (PAW, Γ point, dipole correction) then relaxed it for up to 12 steps, towards 0.12 eV/Å. Atoms tagged 0 stayed where the potentials put them, and those tagged 2 moved as one body. The undoped stacks' and crystalline oxides' values were calculated beforehand in the DFT code, with the same PAW files. A threshold shift is the vacuum step of a blank, which is the same stack with a layer of HfO₂, less this stack's. The blank's layer has as many cations as this one. What HSE06 adds to the blank is taken from a blank with eight. No cell was tested for whether bonds still join the silica to the hafnia.", "check_against_measurements": "At this dose the method failed its check. With La, Al and Y, mean shifts from the blank were 0.165 V off, where predicting no shift gives 0.166, though the three came out in the measured order. From the stack with no layer, which wasn't the check's zero, they were 0.05 V off. The measured values were interpolated or scaled from other doses, and the other elements and quantities are unchecked at this one. No measured shift was compared for Ga. No measured shift was compared for Sn.", "limits": "There is no silicon channel, gate metal or fixed charge, and the layer was put at the interface by hand. The potentials have no explicit long-range electrostatics. PET-MAD's energies favour large dipoles more than r²SCAN's do, so it probably exaggerates differences between layers. The slab's free faces can set its gap. The melt's height is fixed by an assumed volume for each oxide, which the added thickness mostly repeats.", "note": "This is one small glass. Its step scatters from glass to glass by 0.6 to 1.2 V, depending on the layer, so only the mean of many is a prediction. A state's shares are as the DFT code divides it among the atoms, and another division would give other shares.", "zero_of_the_shifts": "The blank only adds HfO₂ to HfO₂, which should shift nothing, yet its vacuum step lies 0.21 ± 0.05 V from that of the stack with no layer, for an unknown cause. So the zero of these shifts is unsure by about that much, and those from the blank were mostly more negative than the measured ones.", "threshold_shift_of_all_cells_V": {"mean": 0.028, "standard_error": 0.079, "cells": 119, "mean_from_the_stack_with_no_layer": 0.277}, "r2SCAN": {"vacuum_step_hafnia_less_silica_eV": -1.603, "slab_gap_eV": 2.872, "highest_filled_state_shares": {"Si": 0.0, "O": 0.94, "Hf": 0.06, "Sn": 0.01, "Ga": 0.0}, "lowest_empty_state_shares": {"Si": 0.05, "O": 0.52, "Hf": 0.02, "Sn": 0.36, "Ga": 0.06}, "threshold_shift_V": -0.221, "largest_force_left_eV_per_angstrom": 0.061, "dopants": {"Ga": {"effective_coordination_number": 3.81, "oxygen_bond_angstrom": 1.872, "share_of_its_oxygens_on_Si": 0.14, "share_of_its_oxygens_on_Hf": 0.71}, "Sn": {"effective_coordination_number": 4.24, "oxygen_bond_angstrom": 1.975, "share_of_its_oxygens_on_Si": 0.44, "share_of_its_oxygens_on_Hf": 0.56}}, "Si_O_Si_bridges": 39, "oxygens_on_one_Si": 18, "O_O_bonds": 0}, "structure_from_the_learned_potentials": {"cell_angstrom": [10.5, 10.5, 28.0], "elements": "Si O Si O O O O O O Si O O Si O O O Si O O O Si O O O Si O O O O O Si O Si Si Si Si Si Si O O O O O Si Si O O O Si O O Si O Si Si O O Si O Si O O O O Si O O O O O Si O O Hf O O O O O O O O Hf Hf O Hf O O Hf O O O O O O O O O Hf Hf Hf Hf Hf Hf Hf O Hf O O O O O Hf Hf Hf Hf O O O Hf O O O Hf O O O Hf O O O O O Hf Hf O O O O Hf O Hf O O O Sn O Sn Ga O O O Ga O O", "tags": "00101001100001000111111100000101000011100011011011010110011001000110111021122122111211212121211222121211122111121121221122221122221212211212122111111111111", "positions_angstrom": [[4.132, 8.754, 6.058], [2.688, 8.373, 5.356], [1.149, 7.1, 15.769], [7.721, 10.191, 6.419], [8.487, 7.37, 12.773], [3.812, 10.216, 6.666], [1.936, 1.716, 6.176], [1.895, 3.241, 10.221], [6.451, 1.111, 10.257], [5.612, 3.394, 6.77], [0.353, 2.418, 8.266], [10.269, 0.332, 6.772], [8.254, 7.881, 8.593], [9.351, 2.972, 10.424], [8.756, 3.938, 8.028], [3.432, 5.638, 8.476], [9.342, 2.672, 8.859], [2.316, 0.726, 10.906], [0.347, 4.767, 11.738], [6.689, 3.723, 10.585], [3.87, 4.528, 12.976], [4.308, 2.48, 10.418], [10.41, 0.737, 14.62], [1.435, 5.964, 9.863], [0.407, 1.832, 6.728], [3.043, 1.366, 8.446], [9.001, 9.326, 8.576], [4.945, 4.82, 6.346], [0.233, 7.231, 5.677], [3.1, 5.098, 11.65], [9.237, 6.753, 6.116], [2.947, 8.093, 10.1], [8.638, 3.799, 6.401], [2.546, 6.866, 9.101], [3.883, 5.871, 6.921], [1.753, 7.31, 6.203], [1.721, 4.731, 10.864], [9.666, 3.656, 11.862], [2.517, 0.456, 14.254], [9.83, 2.774, 5.9], [2.514, 5.866, 6.026], [5.71, 3.415, 8.374], [0.42, 9.374, 12.428], [7.335, 3.222, 15.904], [7.04, 8.724, 6.2], [8.286, 4.413, 12.437], [10.331, 2.573, 12.842], [8.46, 1.379, 8.382], [5.81, 2.602, 9.845], [2.103, 5.975, 16.492], [4.424, 7.41, 6.946], [7.498, 7.532, 11.501], [5.634, 8.903, 5.396], [6.722, 4.653, 11.88], [3.002, 9.459, 14.297], [9.16, 6.843, 7.739], [8.917, 5.226, 5.688], [2.85, 1.942, 9.963], [8.213, 7.281, 10.065], [3.354, 1.25, 6.877], [6.888, 8.104, 7.722], [8.133, 9.724, 14.613], [7.098, 3.296, 6.104], [4.581, 2.198, 6.366], [8.854, 0.055, 7.532], [10.26, 5.132, 17.982], [8.44, 0.439, 11.968], [1.863, 7.658, 7.823], [6.48, 6.242, 11.637], [2.266, 8.222, 15.177], [6.916, 0.13, 11.527], [8.114, 7.74, 5.453], [9.128, 1.536, 22.59], [8.788, 3.328, 18.492], [2.403, 5.198, 19.02], [6.319, 1.534, 22.64], [9.128, 5.039, 22.587], [5.035, 1.289, 18.61], [1.389, 3.285, 20.828], [3.884, 8.535, 22.591], [10.424, 6.596, 14.85], [4.537, 9.367, 14.959], [6.51, 6.788, 18.241], [10.423, 10.283, 22.216], [1.637, 0.466, 17.307], [4.69, 7.214, 14.94], [3.879, 1.541, 22.586], [6.776, 8.992, 11.292], [7.756, 1.536, 21.117], [6.534, 7.182, 14.564], [3.92, 6.784, 20.631], [3.38, 3.343, 17.49], [9.134, 8.537, 22.59], [7.918, 5.317, 18.951], [3.243, 8.792, 12.847], [3.876, 5.039, 22.591], [6.318, 5.034, 22.641], [3.914, 3.292, 20.631], [4.94, 3.297, 18.56], [5.173, 6.786, 22.217], [6.284, 0.13, 14.723], [2.507, 5.037, 21.115], [10.467, 1.347, 16.542], [3.563, 6.737, 18.479], [1.456, 2.132, 13.921], [6.639, 3.286, 20.827], [10.426, 6.786, 22.212], [10.483, 8.384, 19.465], [6.667, 9.968, 16.789], [6.599, 3.563, 17.336], [7.799, 1.64, 19.041], [9.165, 3.284, 20.633], [8.39, 6.393, 14.546], [1.519, 4.147, 17.429], [7.756, 5.036, 21.116], [6.087, 10.196, 18.695], [9.168, 10.284, 20.633], [1.069, 5.036, 22.638], [1.132, 2.946, 15.703], [9.539, 6.929, 18.532], [1.068, 1.535, 22.644], [6.325, 8.537, 22.642], [6.642, 10.285, 20.825], [5.168, 3.286, 22.214], [0.401, 7.837, 17.022], [5.959, 0.386, 12.827], [6.644, 6.787, 20.83], [5.176, 10.284, 22.215], [1.392, 10.286, 20.828], [3.918, 10.282, 20.634], [2.6, 8.432, 18.893], [9.168, 6.787, 20.63], [3.004, 3.244, 13.422], [2.511, 8.537, 21.117], [2.505, 1.536, 21.117], [5.182, 5.384, 18.886], [7.786, 8.278, 18.953], [1.395, 6.788, 20.823], [7.713, 4.601, 15.138], [10.419, 3.284, 22.217], [9.585, 10.15, 17.252], [7.76, 8.536, 21.118], [1.075, 8.534, 22.64], [5.267, 8.324, 18.786], [4.884, 6.788, 16.831], [2.05, 9.322, 11.366], [8.204, 7.245, 16.677], [0.96, 9.432, 18.213], [9.544, 10.294, 13.255], [0.188, 2.642, 18.193], [5.465, 4.175, 12.792], [6.564, 2.032, 15.129], [8.316, 9.15, 16.446], [3.838, 5.718, 14.068], [8.758, 2.622, 16.502]]}, "structure_after_r2SCAN": {"cell_angstrom": [10.5, 10.5, 28.0], "elements": "Si O Si O O O O O O Si O O Si O O O Si O O O Si O O O Si O O O O O Si O Si Si Si Si Si Si O O O O O Si Si O O O Si O O Si O Si Si O O Si O Si O O O O Si O O O O O Si O O Hf O O O O O O O O Hf Hf O Hf O O Hf O O O O O O O O O Hf Hf Hf Hf Hf Hf Hf O Hf O O O O O Hf Hf Hf Hf O O O Hf O O O Hf O O O Hf O O O O O Hf Hf O O O O Hf O Hf O O O Sn O Sn Ga O O O Ga O O", "tags": "00101001100001000111111100000101000011100011011011010110011001000110111021122122111211212121211222121211122111121121221122221122221212211212122111111111111", "positions_angstrom": [[4.132, 8.754, 6.058], [2.688, 8.373, 5.356], [1.031, 7.357, 15.742], [7.721, 10.191, 6.419], [8.447, 7.524, 12.747], [3.812, 10.216, 6.666], [1.936, 1.716, 6.176], [1.887, 3.25, 10.215], [6.449, 1.158, 10.211], [5.612, 3.394, 6.77], [0.353, 2.418, 8.266], [10.269, 0.332, 6.772], [8.254, 7.881, 8.593], [9.325, 3.0, 10.414], [8.756, 3.938, 8.028], [3.432, 5.638, 8.476], [9.342, 2.672, 8.859], [2.307, 0.722, 10.876], [0.347, 4.784, 11.722], [6.628, 3.778, 10.595], [3.831, 4.646, 12.948], [4.293, 2.493, 10.426], [10.379, 0.848, 14.628], [1.399, 5.964, 9.812], [0.407, 1.832, 6.728], [3.043, 1.366, 8.446], [9.001, 9.326, 8.576], [4.945, 4.82, 6.346], [0.233, 7.231, 5.677], [3.095, 5.166, 11.584], [9.237, 6.753, 6.116], [2.933, 8.079, 10.129], [8.638, 3.799, 6.401], [2.546, 6.866, 9.101], [3.883, 5.871, 6.921], [1.753, 7.31, 6.203], [1.71, 4.751, 10.828], [9.623, 3.72, 11.833], [2.475, 0.651, 14.186], [9.83, 2.774, 5.9], [2.514, 5.866, 6.026], [5.71, 3.415, 8.374], [0.416, 9.492, 12.433], [7.198, 3.432, 15.812], [7.04, 8.724, 6.2], [8.255, 4.488, 12.391], [10.227, 2.628, 12.839], [8.46, 1.379, 8.382], [5.788, 2.639, 9.845], [1.987, 6.245, 16.48], [4.424, 7.41, 6.946], [7.459, 7.607, 11.472], [5.634, 8.903, 5.396], [6.684, 4.725, 11.874], [2.936, 9.656, 14.286], [9.16, 6.843, 7.739], [8.917, 5.226, 5.688], [2.844, 1.949, 9.958], [8.207, 7.297, 10.068], [3.354, 1.25, 6.877], [6.888, 8.104, 7.722], [8.052, 9.932, 14.584], [7.098, 3.296, 6.104], [4.581, 2.198, 6.366], [8.854, 0.055, 7.532], [10.1, 5.383, 17.865], [8.426, 0.478, 11.906], [1.863, 7.658, 7.823], [6.451, 6.317, 11.632], [2.148, 8.469, 15.165], [6.902, 0.179, 11.474], [8.114, 7.74, 5.453], [8.965, 1.768, 22.494], [8.623, 3.574, 18.402], [2.249, 5.423, 18.939], [6.156, 1.766, 22.544], [8.966, 5.27, 22.491], [4.853, 1.522, 18.52], [1.226, 3.517, 20.732], [3.721, 8.766, 22.495], [10.338, 6.797, 14.817], [4.46, 9.586, 14.954], [6.348, 7.024, 18.144], [10.26, 10.515, 22.12], [1.501, 0.736, 17.32], [4.591, 7.419, 14.808], [3.716, 1.773, 22.49], [6.734, 9.052, 11.213], [7.593, 1.768, 21.021], [6.43, 7.408, 14.46], [3.757, 7.016, 20.535], [3.243, 3.597, 17.396], [8.972, 8.769, 22.494], [7.759, 5.549, 18.858], [3.228, 8.895, 12.877], [3.713, 5.27, 22.495], [6.155, 5.266, 22.545], [3.751, 3.524, 20.535], [4.789, 3.536, 18.469], [5.01, 7.017, 22.12], [6.194, 0.326, 14.674], [2.345, 5.268, 21.019], [10.329, 1.575, 16.505], [3.4, 6.965, 18.355], [1.384, 2.299, 13.903], [6.476, 3.517, 20.731], [10.263, 7.017, 22.116], [10.327, 8.618, 19.416], [6.548, 10.21, 16.736], [6.452, 3.786, 17.231], [7.623, 1.888, 18.95], [9.002, 3.516, 20.537], [8.295, 6.615, 14.539], [1.365, 4.381, 17.359], [7.593, 5.268, 21.02], [5.901, 10.435, 18.624], [9.005, 10.516, 20.536], [0.906, 5.268, 22.542], [1.004, 3.154, 15.648], [9.389, 7.171, 18.462], [0.906, 1.766, 22.548], [6.162, 8.769, 22.546], [6.479, 10.516, 20.728], [5.005, 3.518, 22.118], [0.243, 8.111, 16.959], [5.938, 0.451, 12.762], [6.481, 7.018, 20.734], [5.013, 10.516, 22.119], [1.229, 10.518, 20.732], [3.756, 10.514, 20.537], [2.439, 8.653, 18.812], [9.006, 7.019, 20.534], [2.94, 3.385, 13.411], [2.348, 8.768, 21.02], [2.342, 1.768, 21.021], [5.018, 5.621, 18.783], [7.637, 8.505, 18.861], [1.232, 7.019, 20.726], [7.591, 4.819, 15.063], [10.256, 3.516, 22.121], [9.434, 10.41, 17.248], [7.598, 8.768, 21.022], [0.913, 8.766, 22.543], [5.101, 8.55, 18.693], [4.762, 7.032, 16.714], [2.027, 9.336, 11.362], [8.068, 7.484, 16.594], [0.809, 9.684, 18.184], [9.521, 10.432, 13.236], [0.031, 2.906, 18.128], [5.423, 4.276, 12.798], [6.441, 2.249, 15.017], [8.2, 9.393, 16.413], [3.772, 5.858, 14.014], [8.617, 2.83, 16.414]]}, "run_times": ["melt and quench of 2 cells with the learned potential PET-MAD, 64 runs (155 atoms): 1,915 to 4,981 s each on 4 vCPUs (AMD EPYC, Intel Xeon).", "r²SCAN relaxation, 128 runs (155 atoms): 108 to 999 s each on 16 vCPUs (AMD EPYC, Intel Xeon).", "HSE06 single point, 4 runs (155 atoms): 549 to 798 s each on 16 vCPUs (AMD EPYC, Intel Xeon)."]}